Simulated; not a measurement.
{"formula": "Zr5Pb3", "space_group": "P6_3/mcm", "property": "relaxed structure and ground state", "method": {"name": "r²SCANh", "program": "dft", "in_general": "The crystal is relaxed with density functional theory in a plane-wave PAW code, using r²SCANh, a hybrid of r²SCAN with a tenth of exact exchange, with spin. DFT starts from a learned potential's guess (PET-MAD or PET-OMat) where that lies near the starting structure, and from the starting structure too where the guess goes far. A few collinear magnetic orders are tried wherever a moment survives, and the relaxation keeps the starting symmetry unless such an order lowers it. All this is at 0 K, for perfectly ordered crystals, without zero-point energy, spin–orbit coupling, a Hubbard U or long-range dispersion forces. Here r²SCAN relaxes each crystal first and searches its magnetic orders. r²SCANh then relaxes it again on a coarser k-mesh, and its energy is corrected to the usual mesh by the change that r²SCAN shows between the two. That leaves an error of about 2 meV per atom in an insulator, and up to 20 in a metal. Where both functionals give a crystal no moments and a gap of over 0.15 eV, and r²SCAN shows that the coarser mesh displaces its structure, that is corrected in the same way."}, "notes": ["r²SCANh began from r²SCAN's result, and ran on a coarser k-mesh. Its energy is corrected to the usual mesh by the change that r²SCAN shows between the two, which in a metal leaves it uncertain by 5 to 20 meV per atom."], "values": {"volume_Å3_per_atom": 23.46, "density_g_per_cm3": 9.53, "formation_energy_eV_per_atom": -0.424, "band_gap_eV": 0.0, "magnetic_order": "none"}, "structure": {"cell": {"a": 8.607, "c": 5.852}, "sites": [["Zr", "4d", "1/3", "2/3", 0], ["Zr", "6g", 0.2493, 0, 0.25], ["Pb", "6g", 0.61, 0, 0.25]], "relaxed_in": "r²SCANh", "starting_structure": "a measured one from the Crystallography Open Database", "before_relaxation": {"space_group": "P6_3/mcm", "cell": {"a": 8.529, "c": 5.852}, "sites": [["Zr", "4d", "1/3", "2/3", 0], ["Zr", "6g", 0.25, 0, 0.25], ["Pb", "6g", 0.61, 0, 0.25]]}}, "measured": ["Measured at an unlisted temperature: a = 8.529 Å and c = 5.852 Å (Monatshefte für Chemie 84, 169, 1953; COD 1522609). The relaxed volume is 1.8% larger. In the measured cell, the relaxed fractional coordinates put every atom within 0.01 Å of its measured place."], "notes_on_the_results": {"notes": ["Relaxed Zr₅Pb₃: space group P6_3/mcm, 16 atoms in the primitive cell, 23.46 Å³ per atom, 9.53 g/cm³", "Neighbours: Zr1 has 8 Zr (2 at 2.93 and 6 at 3.60 Å) and 6 Pb at 3.03 Å. Zr2 has 5 Pb (2 at 2.94, 1 at 3.10 and 2 at 3.17 Å) and 10 Zr (4 at 3.60, 4 at 3.63 and 2 at 3.72 Å). Pb has 9 Zr at 2.94 to 3.17 Å and 2 Pb at 3.49 Å.", "Formation energy: −0.424 eV per atom, from ω-Zr (space group P6/mmm; r²SCANh puts this form 13 meV per atom lower than hcp Zr) and fcc Pb (space group Fm-3m).", "Magnetism: no moments. No lower state with moments came from a search in r²SCAN.", "r²SCAN had relaxed the crystal to 23.61 Å³ per atom.", "Band gap (r²SCANh): none, so it is a metal."]}, "run_times": {"this_calculation": ["r²SCAN single point, 11 runs (16 atoms): from 7 s (45 k-points) to 67 s (96 k-points, spin-polarised, light settings) on 4 vCPUs (Intel Xeon), summing to 5.4 min.", "r²SCAN single point, 3 runs (16 atoms, 96 k-points, spin-polarised, light settings): 17 to 58 s each on 16 vCPUs, summing to 1.7 min.", "r²SCAN relaxation (16 atoms, 175 k-points, 5 steps): 11 s on 16 vCPUs (AMD EPYC).", "r²SCANh relaxation (16 atoms, 45 k-points, 4 steps): 6.5 min on 16 vCPUs (AMD EPYC).", "Together these used 2.6 vCPU-hours."]}}